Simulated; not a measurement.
{"material": "amorphous SiO₂/largely crystalline HfO₂ with an oxide layer of 50% In and 50% Li, at 3.6×10¹⁴ cations/cm²", "family": "thinner and thicker dipole layers between amorphous silica and largely crystalline hafnia", "design": {"dopant": "Li", "codopant": "In", "share": 50, "cations": 4}, "added_cations_1e14_per_cm2": {"In": 1.81, "Li": 1.81}, "method": "Learned potentials made this structure. NEP89 quenched the two films, and PET-MAD relaxed them, and then, with every mass set to 25 u, melted the middle of the stack at 5000 K, held it at 3200 K for 4.5 ps, cooled it to 1400 K in 9 ps and then to 100 K, and relaxed it. r²SCAN at 500 eV (PAW, Γ point, dipole correction) then relaxed it for up to 12 steps, towards 0.12 eV/Å. Atoms tagged 0 stayed where the potentials put them, and those tagged 2 moved as one body. The undoped stacks' and crystalline oxides' values were calculated beforehand in the DFT code, with the same PAW files. A threshold shift is the vacuum step of a blank, which is the same stack with a layer of HfO₂, less this stack's. The blank's layer has as many cations as this one. What HSE06 adds to the blank is taken from a blank with eight. No cell was tested for whether bonds still join the silica to the hafnia.", "check_against_measurements": "At this dose the method failed its check. With La, Al and Y, mean shifts from the blank were 0.165 V off, where predicting no shift gives 0.166, though the three came out in the measured order. From the stack with no layer, which wasn't the check's zero, they were 0.05 V off. The measured values were interpolated or scaled from other doses, and the other elements and quantities are unchecked at this one. No measured shift was compared for In. No measured shift was compared for Li.", "limits": "There is no silicon channel, gate metal or fixed charge, and the layer was put at the interface by hand. The potentials have no explicit long-range electrostatics. PET-MAD's energies favour large dipoles more than r²SCAN's do, so it probably exaggerates differences between layers. The slab's free faces can set its gap. The melt's height is fixed by an assumed volume for each oxide, which the added thickness mostly repeats.", "note": "This is one small glass. Its step scatters from glass to glass by 0.6 to 1.2 V, depending on the layer, so only the mean of many is a prediction. A state's shares are as the DFT code divides it among the atoms, and another division would give other shares.", "zero_of_the_shifts": "The blank only adds HfO₂ to HfO₂, which should shift nothing, yet its vacuum step lies 0.21 ± 0.05 V from that of the stack with no layer, for an unknown cause. So the zero of these shifts is unsure by about that much, and those from the blank were mostly more negative than the measured ones.", "threshold_shift_of_all_cells_V": {"mean": -0.477, "standard_error": 0.083, "cells": 128, "mean_from_the_stack_with_no_layer": -0.264}, "r2SCAN": {"vacuum_step_hafnia_less_silica_eV": -0.687, "slab_gap_eV": 3.618, "highest_filled_state_shares": {"Si": 0.01, "O": 0.94, "Hf": 0.01, "In": 0.04, "Li": 0.0}, "lowest_empty_state_shares": {"Si": 0.06, "O": 0.53, "Hf": 0.05, "In": 0.35, "Li": 0.01}, "threshold_shift_V": -0.872, "largest_force_left_eV_per_angstrom": 0.681, "dopants": {"In": {"effective_coordination_number": 3.76, "oxygen_bond_angstrom": 2.084, "share_of_its_oxygens_on_Si": 0.57, "share_of_its_oxygens_on_Hf": 0.43}, "Li": {"effective_coordination_number": 2.74, "oxygen_bond_angstrom": 1.919, "share_of_its_oxygens_on_Si": 0.57, "share_of_its_oxygens_on_Hf": 0.71}}, "Si_O_Si_bridges": 38, "oxygens_on_one_Si": 19, "O_O_bonds": 0}, "structure_from_the_learned_potentials": {"cell_angstrom": [10.5, 10.5, 28.0], "elements": "Si O Si O Si O Si Si O O O Si O Si O O O Si O O O O Si O Si O O O O Si O O O O O O Si Si Si Si Si O O O O O Si O O O O O O O O O Si O O O Si Si O O O Si O Si O O Si Si O O Hf Hf O O Hf O Hf O O O O Hf Hf O Hf O Hf O O Hf O O O O O Hf O Hf O O O O Hf O O O O Hf O O Hf O O Hf Hf O O Hf O Hf Hf O Hf O O O Hf O O O Hf O O O O O O Hf Hf O O O In O O Li Li In", "tags": "01010000111111011111110110011001001011101000011110000010000101001101001012122112212112211222111221112121111122121111221112221212122122122212122211111111", "positions_angstrom": [[3.743, 9.258, 7.584], [4.333, 4.575, 10.606], [0.996, 9.025, 6.743], [5.722, 2.356, 11.425], [5.669, 6.847, 7.75], [3.729, 0.395, 7.798], [1.188, 6.043, 6.424], [9.689, 3.949, 6.192], [9.4, 1.486, 13.268], [0.712, 9.958, 12.772], [10.209, 0.856, 16.186], [8.781, 1.148, 9.662], [4.348, 6.283, 13.223], [2.846, 6.719, 12.814], [6.398, 7.084, 9.176], [7.648, 6.668, 13.759], [1.763, 2.346, 15.009], [8.658, 8.527, 15.788], [0.348, 4.749, 10.251], [9.513, 10.363, 10.395], [5.777, 8.26, 15.283], [1.702, 10.206, 15.095], [3.985, 4.706, 6.545], [10.443, 3.711, 12.586], [2.66, 1.004, 14.77], [5.349, 4.508, 5.619], [6.988, 3.467, 7.453], [8.957, 2.297, 10.787], [2.965, 0.899, 13.158], [10.188, 5.199, 8.858], [9.614, 4.097, 7.819], [0.996, 1.676, 11.48], [8.946, 6.193, 9.142], [3.477, 3.138, 6.783], [9.826, 6.156, 12.305], [4.702, 2.614, 8.865], [5.783, 4.369, 16.463], [10.161, 9.077, 9.604], [4.953, 3.184, 10.358], [4.295, 1.884, 7.48], [8.204, 6.022, 12.409], [2.595, 9.152, 6.435], [4.532, 5.652, 7.795], [8.241, 4.316, 5.487], [0.747, 9.041, 8.354], [1.891, 5.496, 12.325], [0.414, 5.057, 11.864], [8.688, 8.541, 9.135], [0.753, 8.283, 10.547], [8.18, 1.117, 6.448], [0.695, 7.567, 6.076], [9.844, 1.242, 8.458], [0.072, 10.287, 6.255], [0.232, 5.026, 5.606], [2.592, 10.166, 10.896], [2.716, 5.594, 6.02], [6.854, 4.629, 6.301], [5.634, 1.477, 6.668], [7.288, 1.22, 8.859], [7.599, 4.539, 12.248], [9.772, 1.103, 6.806], [10.069, 2.254, 12.023], [5.046, 8.304, 7.248], [3.22, 8.6, 8.977], [7.708, 7.11, 11.281], [7.909, 7.244, 9.713], [6.85, 6.189, 6.811], [2.368, 8.654, 10.401], [0.929, 5.877, 8.034], [10.278, 2.436, 6.008], [1.813, 0.418, 12.102], [7.044, 1.832, 7.363], [1.974, 1.492, 17.82], [2.92, 3.151, 20.501], [5.868, 6.417, 14.444], [1.671, 6.643, 22.087], [5.774, 4.898, 22.511], [8.386, 9.317, 14.407], [3.314, 10.267, 18.051], [0.524, 4.894, 22.513], [1.672, 3.145, 22.087], [4.302, 1.395, 18.886], [8.169, 3.145, 20.501], [7.132, 1.412, 18.306], [3.991, 0.959, 15.665], [9.583, 8.393, 20.983], [6.921, 3.146, 22.087], [2.933, 6.798, 16.984], [3.321, 3.12, 18.37], [0.527, 8.394, 22.507], [4.334, 8.397, 20.983], [5.448, 10.147, 20.697], [1.645, 4.148, 17.769], [2.021, 6.045, 18.489], [6.166, 4.333, 14.852], [0.526, 1.396, 22.51], [8.168, 6.648, 20.5], [1.515, 9.302, 17.871], [3.58, 9.068, 16.378], [10.096, 10.44, 14.331], [2.967, 4.899, 22.459], [8.794, 6.697, 18.25], [0.197, 6.642, 20.697], [0.295, 6.698, 17.772], [5.345, 5.961, 16.421], [4.051, 8.513, 18.911], [7.168, 9.9, 18.59], [9.329, 8.609, 18.895], [0.199, 3.146, 20.697], [2.918, 10.145, 20.499], [10.304, 8.711, 15.837], [9.584, 4.894, 20.984], [9.244, 4.869, 18.944], [3.876, 4.962, 18.929], [1.839, 8.227, 15.906], [9.734, 1.377, 18.835], [8.218, 1.399, 22.459], [1.67, 10.144, 22.084], [10.268, 10.203, 17.834], [3.084, 7.545, 11.361], [6.743, 7.877, 18.366], [9.584, 1.396, 20.983], [5.776, 1.396, 22.512], [6.92, 6.646, 22.086], [8.321, 3.048, 18.304], [2.968, 8.396, 22.458], [5.004, 7.816, 17.266], [2.968, 1.397, 22.452], [5.532, 10.032, 17.386], [8.215, 4.897, 22.455], [4.334, 4.897, 20.984], [6.945, 4.29, 17.555], [8.219, 8.396, 22.459], [8.168, 10.147, 20.502], [0.69, 2.614, 16.643], [5.448, 3.146, 20.698], [2.919, 6.646, 20.5], [5.777, 8.398, 22.51], [6.702, 1.432, 14.533], [0.195, 10.145, 20.697], [8.286, 9.704, 16.931], [4.336, 1.396, 20.981], [6.922, 10.146, 22.088], [5.447, 6.648, 20.696], [9.406, 3.348, 16.7], [8.29, 7.07, 16.327], [5.723, 10.33, 15.162], [4.645, 3.308, 16.864], [2.189, 7.485, 14.072], [5.548, 1.609, 17.354], [3.789, 6.125, 10.049], [6.742, 2.938, 13.223]]}, "structure_after_r2SCAN": {"cell_angstrom": [10.5, 10.5, 28.0], "elements": "Si O Si O Si O Si Si O O O Si O Si O O O Si O O O O Si O Si O O O O Si O O O O O O Si Si Si Si Si O O O O O Si O O O O O O O O O Si O O O Si Si O O O Si O Si O O Si Si O O Hf Hf O O Hf O Hf O O O O Hf Hf O Hf O Hf O O Hf O O O O O Hf O Hf O O O O Hf O O O O Hf O O Hf O O Hf Hf O O Hf O Hf Hf O Hf O O O Hf O O O Hf O O O O O O Hf Hf O O O In O O Li Li In", "tags": "01010000111111011111110110011001001011101000011110000010000101001101001012122112212112211222111221112121111122121111221112221212122122122212122211111111", "positions_angstrom": [[3.743, 9.258, 7.584], [4.834, 4.734, 10.517], [0.996, 9.025, 6.743], [5.666, 2.316, 11.455], [5.669, 6.847, 7.75], [3.729, 0.395, 7.798], [1.188, 6.043, 6.424], [9.689, 3.949, 6.192], [9.375, 1.582, 13.223], [0.634, 10.042, 12.721], [10.15, 0.972, 16.156], [8.779, 1.168, 9.659], [4.368, 6.402, 13.132], [2.83, 6.865, 12.815], [6.398, 7.084, 9.176], [7.552, 6.634, 13.797], [1.679, 2.491, 14.904], [8.637, 8.617, 15.808], [0.334, 4.786, 10.268], [9.521, 10.388, 10.387], [5.637, 8.34, 15.327], [1.662, 10.372, 15.02], [3.985, 4.706, 6.545], [10.487, 3.775, 12.589], [2.605, 1.177, 14.618], [5.349, 4.508, 5.619], [6.988, 3.467, 7.453], [8.908, 2.359, 10.745], [2.843, 1.03, 13.005], [10.188, 5.199, 8.858], [9.614, 4.097, 7.819], [0.896, 1.748, 11.358], [8.946, 6.193, 9.142], [3.477, 3.138, 6.783], [9.738, 6.175, 12.305], [4.702, 2.614, 8.865], [5.594, 4.427, 16.488], [10.167, 9.075, 9.629], [5.108, 3.248, 10.311], [4.295, 1.884, 7.48], [8.133, 5.954, 12.467], [2.595, 9.152, 6.435], [4.532, 5.652, 7.795], [8.241, 4.316, 5.487], [0.747, 9.041, 8.354], [1.846, 5.663, 12.342], [0.398, 5.141, 11.866], [8.672, 8.525, 9.254], [0.758, 8.254, 10.546], [8.18, 1.117, 6.448], [0.695, 7.567, 6.076], [9.844, 1.242, 8.458], [0.072, 10.287, 6.255], [0.232, 5.026, 5.606], [2.458, 10.234, 10.771], [2.716, 5.594, 6.02], [6.854, 4.629, 6.301], [5.634, 1.477, 6.668], [7.288, 1.22, 8.859], [7.611, 4.448, 12.362], [9.772, 1.103, 6.806], [10.023, 2.362, 11.975], [5.046, 8.304, 7.248], [3.22, 8.6, 8.977], [7.549, 6.959, 11.296], [7.898, 7.201, 9.752], [6.85, 6.189, 6.811], [2.363, 8.678, 10.369], [0.929, 5.877, 8.034], [10.278, 2.436, 6.008], [1.704, 0.493, 11.984], [7.044, 1.832, 7.363], [1.816, 1.632, 17.823], [2.721, 3.272, 20.588], [5.782, 6.486, 14.511], [1.472, 6.764, 22.174], [5.575, 5.019, 22.598], [8.441, 9.284, 14.355], [3.158, 10.344, 18.255], [0.325, 5.015, 22.601], [1.472, 3.267, 22.174], [4.106, 1.524, 18.98], [7.97, 3.266, 20.588], [7.005, 1.518, 18.406], [3.996, 1.201, 15.386], [9.384, 8.515, 21.07], [6.722, 3.267, 22.175], [2.807, 6.999, 16.998], [3.119, 3.254, 18.46], [0.328, 8.515, 22.595], [4.134, 8.519, 21.07], [5.249, 10.268, 20.785], [1.535, 4.315, 17.718], [1.904, 6.207, 18.508], [5.914, 4.373, 14.861], [0.327, 1.517, 22.597], [7.969, 6.77, 20.588], [1.389, 9.436, 17.92], [3.492, 9.33, 16.478], [10.031, 10.546, 14.292], [2.768, 5.02, 22.546], [8.626, 6.833, 18.33], [-0.002, 6.763, 20.785], [0.131, 6.815, 17.978], [5.233, 6.046, 16.491], [3.902, 8.576, 18.983], [7.13, 10.023, 18.626], [9.133, 8.791, 18.942], [-0.0, 3.267, 20.784], [2.718, 10.266, 20.587], [10.278, 8.822, 15.918], [9.385, 5.015, 21.071], [9.007, 4.99, 19.021], [3.701, 5.09, 19.006], [1.822, 8.46, 15.88], [9.551, 1.43, 18.904], [8.019, 1.52, 22.546], [1.471, 10.265, 22.172], [10.152, 10.349, 17.825], [3.145, 7.726, 11.432], [6.62, 7.982, 18.395], [9.385, 1.518, 21.07], [5.576, 1.517, 22.6], [6.72, 6.768, 22.173], [8.222, 3.161, 18.357], [2.769, 8.517, 22.545], [4.896, 7.947, 17.315], [2.769, 1.519, 22.54], [5.432, 10.159, 17.486], [8.016, 5.018, 22.543], [4.134, 5.018, 21.071], [6.811, 4.269, 17.499], [8.02, 8.518, 22.546], [7.969, 10.269, 20.589], [0.637, 2.75, 16.567], [5.248, 3.268, 20.786], [2.719, 6.768, 20.588], [5.577, 8.52, 22.597], [6.859, 1.303, 14.477], [-0.004, 10.266, 20.784], [8.18, 9.826, 16.881], [4.137, 1.517, 21.069], [6.723, 10.267, 22.175], [5.248, 6.769, 20.783], [9.348, 3.427, 16.779], [8.23, 7.18, 16.37], [5.614, 10.452, 15.272], [4.442, 3.405, 16.949], [2.243, 7.623, 14.104], [5.406, 1.743, 17.581], [4.96, 6.455, 11.002], [6.641, 2.892, 13.285]]}, "run_times": ["melt and quench of 2 cells with the learned potential PET-MAD, 64 runs (152 atoms): 3,425 to 6,943 s each on 4 vCPUs (AMD EPYC, Intel Xeon).", "r²SCAN relaxation, 128 runs (152 atoms): 103 to 882 s each on 16 vCPUs (AMD EPYC, Intel Xeon).", "HSE06 single point, 4 runs (152 atoms): 341 to 690 s each on 16 vCPUs (AMD EPYC, Intel Xeon)."]}